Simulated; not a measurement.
{"property": "capture of carriers at a defect's level", "host": "4H-SiC", "formula": "SiC", "space_group": "P6_3mc", "defect": "B on a site of Si next to C on a site of Si", "symbol": "B_Si–C_Si", "level": "(0/-1)", "lies_on": "the quasi-cubic site of Si and the quasi-cubic site of Si", "series": ["Capture at the levels of B_Si–C_Si in 4H-SiC", "Capture at the (0/-1) level of B_Si in 4H-SiC, alone and with a neighbouring defect", "Capture at the (0/-1) level of C_Si in 4H-SiC, alone and with a neighbouring defect"], "method": "Every value is calculated by DFT, and not measured, in our plane-wave PAW DFT code. Each is under its method's name: the screened hybrid HSE06; DD-r²SCAN, which is r²SCAN with a share of 1/ε∞ = 0.151 of unscreened exact exchange; the middle-range hybrid HISS; or plain r²SCAN, whose gap is too narrow. The cell has 160 sites, on r²SCAN's lattice, with a shifted 2×2×2 k-mesh and smooth cutoffs centred on 390 eV (HSE06, DD-r²SCAN, HISS and r²SCAN). Each charge's start came from a search of many sites, shapes and spins in r²SCAN and HSE06, on an earlier build. HSE06 relaxed those starts. To find two states that a downhill path joins, one charge's structure is then given the other charge and relaxed. Each method relaxed both states at those spins, and followed each along the line through the minima, with closed shells kept unpolarised. Lower electronic states were searched for at both minima's structures, and not at the other points. The points take a looser SCF tolerance than the default, which moved a test's energy by under 0.2 meV. Where the carrier leaves its orbital on the defect, the difference of the two curves is extended as a straight line. Levels have Kumagai and Oba's correction (Phys. Rev. B 89, 195205), and count from that method's own band edges. The ions beyond the cell are added, as a second vibration that a point charge displaces, to the relaxation energies, Huang–Rhys factors, light, barriers and cross-sections. Cross-sections follow Alkauskas, Yan and Van de Walle (Phys. Rev. B 90, 075202), on each method's anharmonic curves. All take HSE06's electron–phonon coupling with the bands within 26 meV of the edge, uncorrected for the cell's charge, and a point charge's Sommerfeld factor at HSE06's harmonic mean mass. That analysis is by our own code. There is no spin–orbit coupling, dispersion term, vibrational entropy or narrowing of the gap by vibrations.", "lab_check": {"result": "This kind missed most of the marks that were set before it was compared with measurements. Only its levels passed. The figures are HSE06's, mostly for Si, Ge and GaN, and no gate oxide or silicon nitride was checked.", "levels": "Passed in HSE06 and DD-r²SCAN, and missed in the other two. 55 of 57 were found, and missed by 0.13 eV on average (10% of the gap), and by up to 0.67. DD-r²SCAN's missed by 0.13, HISS's by 0.18 and r²SCAN's by 0.28. Differences within a host missed by 0.14 eV, which is 90% of their mean size, though those over 0.2 eV had the right sign in 93% of pairs. The only three in oxides (Ga₂O₃ and ZnO) were all about 0.4 eV too shallow (34 to 71% of their depth). HSE06's gaps of GaN and AlN are 8% too narrow, and the other hybrids' 5 to 16% too wide. Oxides' gaps may be further off.", "relaxation_energies": "Missed. 20 were too large by 0.17 eV on average (53% of the measured mean), as an offset and not a factor, and the other hybrids' were larger still. In GaN about 0.07 eV of that comes from how the measured ones are defined. Changes within a host were good to 28%, and those over 0.1 eV had the right sign in 96% of pairs. Ten phonon energies were 37% too low, largely as they leave out the ions beyond the cell.", "light": "Missed. All 16 energies were too low, by 0.45 eV on average (17%; DD-r²SCAN's missed by 12% and HISS's by 11%) and by up to 1.3 in ZnO, though changes over 0.2 eV within a host all had the right sign. Ten widths in GaN were within 11% on average, but their order was unreliable.", "cross_sections": "Missed badly. 30 of 44 got a value. The 16 that release under three times their relaxation energy were off by a median factor of 10, and by up to 10⁵. The other 14 were off by a median factor of about 6,000, and by up to 10¹⁰ or more, nearly all too low, as were all 7 at attractive centres.", "barriers": "Missed. The cross-sections' own had a value for only 11, which missed by 0.02 eV on average, or as much as their size. Of the 16 classical barriers on the curves, 8 were under 0.1 eV, and the rest were 0.12 to 2.3 eV. So a high barrier or a small cross-section here doesn't show that the real capture is slow."}, "known_error": "A random sample, of 69 levels of 25 defects, was repeated in HSE06 in a cell about twice as large, at one k-point. In gaps over 2 eV the levels moved by 0.3% of the gap on average, the relaxation energies by 1.5% of their mean and the barriers by 5% of theirs. In narrower gaps those were 1.3%, 7% and 27%, the last mostly in a few cases. Cross-sections typically moved under twofold, but at worst by over 10⁵ (in Ge). By the later, fuller set of those repeats, about one in nine distances between the minima, and one in seven Huang–Rhys factors, moved by 10% or more. Searching 26 crossings in all coordinates changed their barriers by about 20% of their mean, and lowered 5 by over 0.1 eV. In a small cell, VASP's HSE06 repeated 172 sums of the two relaxation energies to 0.3% of their mean in the wider gaps, and to 0.5% in the narrower. In one more it ended in another electronic state, and was 55% higher. A barrier that rests on an extended curve is rough. Searching 61 defects again, with three times the random moves, found a lower state at 7 of their 183 stable charges (4%).", "definitions": "Q is the mass-weighted distance along the straight line from the higher charge's minimum (x = 0) to the lower's (x = 1). A charge's relaxation energy is its energy at the other's structure above its own minimum. Its phonon energy is from the cell's curvature along Q about that minimum, and its Huang–Rhys factor counts the phonons in its relaxation. A barrier on the curves is the least classical energy at which the two states meet, with the carrier at its band's edge. Tunnelling or a crossing off the line can make a real activation energy far lower, and a repulsive centre's field adds to it. Marcus's is (released − λ)²/4λ, for the mean relaxation energy λ, where the two are within twofold. A capture is inverted if it releases more than the final charge's relaxation energy. Light's energies are vertical ones, between the level and that band's edge. They're given where they lie in the gap and both charges keep the carrier on the defect, and don't show that it glows. A width is at half height, for a Gaussian. It takes one vibration along the line for all those in the cell, and so is narrower than they would give wherever soft and stiff ones both take part. A cross-section is for direct capture by many phonons alone, into one final structure, and is the coefficient over √(3kT/m), with the density-of-states mass. It leaves out capture through excited or hydrogen-like states, other vibrations, Auger capture and light, so a real one can be far larger. The carrier is taken to be in its band, though many oxides trap holes by themselves. A host's atom between the sites, with an empty site beside it, has sometimes just swung aside by about 1 Å, with its bonds whole. A small v is a vacancy.", "notes_with_values_in_HSE06_unless_they_name_another_method": ["Some of these results are doubtful; see the notes after them."], "band_gap_eV": {"HSE06": 3.14, "DD-r²SCAN": 3.5, "HISS": 3.68, "r²SCAN": 2.61}, "level_above_valence_band_eV": {"HSE06": 0.9, "DD-r²SCAN": 1.12, "HISS": 1.33, "r²SCAN": 0.58}, "distance_between_the_minima_u½Å": {"HSE06": 2.25, "DD-r²SCAN": 2.27, "HISS": 2.35, "r²SCAN": 2.18}, "longest_move_of_an_atom_Å": {"HSE06": 0.45, "DD-r²SCAN": 0.46, "HISS": 0.47, "r²SCAN": 0.44}, "part_of_each_relaxation_energy_from_ions_beyond_the_cell_eV": 0.09, "states": [{"charge": 0, "net_spin_μB": 1, "structure_in_HSE06": "One C lies on a 4-fold site of Si, with 4 C at 1.57 to 1.67 Å. One B lies 0.42 Å from a 4-fold site of Si, with 3 C at 1.63 to 1.64 Å. Those two atoms are 3.47 Å apart.", "relaxation_is_a_rough_one_from_an_extended_curve_in": "HSE06, DD-r²SCAN, HISS and r²SCAN", "relaxation_energy_eV": {"HSE06": 0.95, "DD-r²SCAN": 1.04, "HISS": 1.39, "r²SCAN": 0.89}, "phonon_energy_meV": {"HSE06": 49, "DD-r²SCAN": 51, "HISS": 54, "r²SCAN": 48}, "Huang_Rhys_factor": {"HSE06": 18.0, "DD-r²SCAN": 19.0, "HISS": 25.0, "r²SCAN": 17.0}}, {"charge": -1, "net_spin_μB": 0, "structure_in_HSE06": "One C lies on a 4-fold site of Si, with 4 C at 1.66 to 1.69 Å. One B lies on a 4-fold site of Si, with 4 C at 1.74 to 1.82 Å. Those two atoms are 2.97 Å apart.", "relaxation_energy_eV": {"HSE06": 1.18, "DD-r²SCAN": 1.18, "HISS": 1.25, "r²SCAN": 1.09}, "phonon_energy_meV": {"HSE06": 68, "DD-r²SCAN": 67, "HISS": 68, "r²SCAN": 66}, "Huang_Rhys_factor": {"HSE06": 17.0, "DD-r²SCAN": 17.0, "HISS": 18.0, "r²SCAN": 16.0}}], "electron_capture": {"reaction": "B_Si–C_Si(0) + e⁻ → B_Si–C_Si(-1)", "centre": "neutral", "energy_released_eV": {"HSE06": 2.24, "DD-r²SCAN": 2.38, "HISS": 2.35, "r²SCAN": 2.03}, "Marcus's_barrier_eV": {"HSE06": 0.33, "DD-r²SCAN": 0.36, "HISS": 0.2, "r²SCAN": 0.27}, "emitted_light_eV": {"HSE06": 1.06, "DD-r²SCAN": 1.2, "HISS": 1.1, "r²SCAN": 0.94}, "its_width_at_0_K_eV": {"HSE06": 0.43, "DD-r²SCAN": 0.44, "HISS": 0.43, "r²SCAN": 0.43}, "direct_multiphonon_cross_section_at_300_K_cm²": {"HSE06": 8e-20, "DD-r²SCAN": 7.8e-21, "HISS": 3.7e-20, "r²SCAN": 5.3e-19}, "its_range_among_the_hybrids_in_decades": 1.0, "in_HSE06": {"coupling_eV_per_u½Å": 0.083, "coupling_taken_at": "B_Si–C_Si(0)", "Sommerfeld_factor_at_300_K": 1.0, "coefficient_at_300_K_cm³_per_s": 1.6e-12, "cross_section_cm²": {"150 K": 5.5e-20, "450 K": 1.7e-19}, "its_activation_energy_near_300_K_eV": 0.03}}, "hole_capture": {"reaction": "B_Si–C_Si(-1) + h⁺ → B_Si–C_Si(0)", "centre": "attractive", "energy_released_eV": {"HSE06": 0.9, "DD-r²SCAN": 1.12, "HISS": 1.33, "r²SCAN": 0.58}, "barrier_rests_on_an_extended_curve_in": "HSE06, DD-r²SCAN, HISS and r²SCAN", "barrier_on_the_curves_eV": {"HSE06": 0.0, "DD-r²SCAN": 0.0, "HISS": 0.0, "r²SCAN": 0.05}, "Marcus's_barrier_eV": {"HSE06": 0.01, "DD-r²SCAN": 0.0, "HISS": 0.0, "r²SCAN": 0.04}, "absorbed_light_that_frees_the_carrier_eV": {"HSE06": 2.08, "DD-r²SCAN": 2.3, "HISS": 2.58, "r²SCAN": 1.67}, "doubts_on_the_cross_section": "A value over 2.6e-14 cm² passes what s-wave scattering allows at 300 K, so it only shows that the capture is very fast.", "direct_multiphonon_cross_section_at_300_K_cm²": {"HSE06": 2.1e-12, "DD-r²SCAN": 1.9e-12, "HISS": 1.8e-12, "r²SCAN": 4.7e-13}, "its_range_among_the_hybrids_in_decades": 0.1, "in_HSE06": {"coupling_eV_per_u½Å": 0.093, "coupling_taken_at": "B_Si–C_Si(0)", "Sommerfeld_factor_at_300_K": 13.0, "coefficient_at_300_K_cm³_per_s": 1.9e-05, "cross_section_cm²": {"150 K": 4.5e-12, "450 K": 1.3e-12}, "its_activation_energy_near_300_K_eV": -0.03}}, "agreement_between_methods": {"the_level_lies": {"in the gap's lower half": "HSE06, DD-r²SCAN, HISS and r²SCAN"}, "the_lower_barrier_on_the_curves_is": {"the hole's": "HSE06, DD-r²SCAN, HISS and r²SCAN"}, "the_electron's_capture_is": {"inverted": "HSE06, DD-r²SCAN, HISS and r²SCAN"}, "the_hole's_capture_is": {"not inverted": "HSE06, HISS and r²SCAN", "inverted": "DD-r²SCAN"}, "range_of_λ_among_the_hybrids_as_percent_of_its_mean": 22}, "atoms_in_HSE06": {"orbital_that_takes_the_carrier": "By Löwdin's projections at x = 0.5 and one k-point, which can make like atoms differ, it has 43% on C2 (mostly p) and 11% on B1 (mostly p), and 4% on the half of the atoms that is furthest from the defect.", "bonds_and_near_distances_that_change_most_Å_from_0_to_-1": ["C2–B1 2.643 → 1.819", "C4–B1 1.637 → 1.797", "C2–C1 1.569 → 1.677", "C3–B1 1.635 → 1.742", "C5–B1 1.641 → 1.745", "C5–Si1 1.904 → 1.872"], "columns": "atom | place at x = 0, in Å from the defect's middle | move to x = 1, in Å | moments at x = 0 and 1, in μB | Bader charges likewise", "nearest_atoms": ["C1 | -0.78 -1.55 -0.07 | 0.03 0.08 0.01 | 0.03 0.00 | 0.10 0.08", "B1 | 0.78 1.55 0.07 | -0.06 -0.43 -0.11 | 0.03 0.00 | 1.86 1.69", "C2 | 0.55 -0.97 -0.68 | 0.04 0.36 0.10 | 0.54 0.00 | -1.48 -1.87", "C3 | -0.63 2.01 -0.63 | -0.04 -0.02 -0.02 | 0.02 0.00 | -2.72 -2.70", "C4 | 2.18 2.01 -0.63 | 0.00 -0.06 -0.02 | 0.01 0.00 | -2.73 -2.66", "C5 | 0.78 1.19 1.67 | -0.01 -0.04 0.03 | 0.02 0.00 | -2.73 -2.71", "C6 | -2.12 -0.74 -0.62 | -0.01 0.02 0.01 | 0.01 0.00 | -2.08 -2.10", "C7 | -0.77 -1.52 1.60 | 0.00 0.01 0.01 | 0.01 0.00 | -2.10 -2.11", "C8 | -0.78 -3.12 -0.63 | 0.02 0.06 0.01 | 0.05 0.00 | -2.08 -2.11", "Si1 | -0.75 0.27 2.34 | 0.00 0.00 0.02 | 0.00 0.00 | 2.81 2.81", "Si2 | 0.71 -0.66 -2.56 | 0.02 0.05 0.05 | 0.05 0.00 | 2.83 2.80", "C9 | -3.79 2.01 -0.69 | -0.02 0.01 0.00 | 0.00 0.00 | -2.83 -2.84"]}, "curves_in_HSE06": {"columns": "x | Q in u½Å | the cell's energy in eV above its own minimum, of B_Si–C_Si(0) | of B_Si–C_Si(-1). Brackets mark a point that the curve leaves out, as one charge's electrons are changing their state there or before it, and a dash one that wasn't obtained.", "points": ["-1.19 | -2.68 | 2.595 | (4.627)", "-0.88 | -1.99 | 1.404 | 3.350", "-0.33 | -0.75 | 0.182 | 1.734", "0.00 | 0.00 | 0.000 | 1.093", "0.25 | 0.56 | 0.085 | 0.710", "0.50 | 1.13 | 0.294 | 0.385", "0.75 | 1.69 | 0.542 | 0.123", "1.00 | 2.25 | (0.704) | 0.000", "1.29 | 2.90 | (1.006) | 0.321", "1.38 | 3.10 | – | 0.630", "1.51 | 3.41 | – | 1.467", "1.63 | 3.68 | – | 2.688"]}, "host_crystal": {"primitive_cell_Å": ["3.0779 0.0000 0.0000", "-1.5390 2.6655 0.0000", "0.0000 0.0000 10.0772"], "supercell_matrix": [[0, 4, 0], [2, -1, -1], [-5, -2, 0]], "nearest_image_Å": 12.3, "means_over_directions_in_r²SCAN": {"optical_permittivity": 6.64, "static_permittivity": 10.0, "mean_longitudinal_optical_phonon_meV": 121}, "masses_of_one_band_and_valley_in_HSE06": {"electron": {"density_of_states": 0.35, "harmonic_mean": 0.34}, "hole": {"density_of_states": 1.6, "harmonic_mean": 0.68}}}, "notes_on_the_results": {"notes_with_values_in_HSE06_unless_they_name_another_method": ["This B_Si–C_Si(-1) lies 0.05 eV above the lowest that was found at that charge, which lies on the hexagonal site of Si and the quasi-cubic site of Si. The level between the two charges' lowest states, which needs a change of site, is at 0.84 eV from the valence band's edge.", "In the search for starts this pair at -1 lay above its separated parts at every Fermi level, so there it isn't bound, and would last only while they can't move."]}, "run_times": ["HSE06 relaxation and search for lower electronic states in our DFT code, 3 runs (160 atoms): 20 to 23 s each on one H100.", "HSE06 in our DFT code: both charges' relaxations, the points of both curves, and the searches for lower electronic states (160 atoms): 138 s on one H100.", "HSE06 relaxation of the perfect supercell, and band edges in the primitive cell, in our DFT code (160 atoms): 12 s on one H200.", "HSE06 electron–phonon couplings with the band edges in our DFT code (160 atoms): 93 s on one H100.", "DD-r²SCAN in our DFT code: both charges' relaxations, the points of both curves, and the searches for lower electronic states (160 atoms): 177 s on one H100.", "DD-r²SCAN relaxation of the perfect supercell, and band edges in the primitive cell, in our DFT code (160 atoms): 15 s on one H100.", "HISS in our DFT code: both charges' relaxations, the points of both curves, and the searches for lower electronic states (160 atoms): 189 s on one H100.", "HISS relaxation of the perfect supercell, and band edges in the primitive cell, in our DFT code (160 atoms): 33 s on one H200.", "r²SCAN in our DFT code: both charges' relaxations, the points of both curves, and the searches for lower electronic states (160 atoms): 637 s on 32 vCPUs (AMD EPYC 9755).", "r²SCAN relaxation of the perfect supercell, and band edges in the primitive cell, in our DFT code (160 atoms): 17 s on 32 vCPUs (AMD EPYC)."]}